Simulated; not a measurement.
{"formula": "Rb3LiCe2S6", "space_group": "C2/m", "property": "spin–orbit splittings at the band edges", "method": {"name": "r²SCAN with spin–orbit coupling", "program": "dft", "known_error": "In our tests on 11 semiconductors with no atom heavier than tellurium, r²SCAN's split-off energies were typically 5% under the measured ones (in Carrier and Wei, arXiv:cond-mat/0403409), while its gaps are usually too narrow, and its spin splittings have had only one test against measurement (Sakano et al., arXiv:1205.3005)."}, "notes": ["The bands, and so the gap, were made self-consistent with spin–orbit coupling, with no atom moved.", "The crystal has an inversion, which with time reversal keeps every level twofold, so no band's spins are split.", "Coordinates of k are in the reciprocal axes of the conventional cell.", "The remaining notes are on the crystal's structure and ground state.", "r²SCAN leaves the 4f electron of trivalent Ce at the Fermi level, which can make an insulator a metal. A partly filled 4f shell has several states in r²SCAN, and a calculation can end in one that is up to 0.1 eV per atom above the lowest.", "The gap in r²SCAN+rVV10 is typically 20 to 30% too narrow, by our tests."], "caution": "The crystal's structure or ground state is in some doubt; see the notes after the results.", "values": {"r²SCAN_gap_without_the_coupling_eV": 1.52, "r²SCAN_gap_with_the_coupling_eV": 1.44, "valence_top_at": "near k = (0.4, 0.4, −0.19)", "conduction_bottom_at": "near k = (0, 0.17, 0.5)", "valence_spin_splitting_meV": 0, "valence_spin_splitting_coefficient_α_eV_Å": 0, "conduction_spin_splitting_meV": 0, "conduction_spin_splitting_coefficient_α_eV_Å": 0}, "structure": {"cell": {"a": 7.09, "b": 12.303, "c": 7.892, "beta": 107.17}, "sites": [["Rb", "2a", 0, 0, 0], ["Rb", "4g", 0, 0.342, 0], ["Li", "2d", 0, 0.5, 0.5], ["Ce", "4h", 0, 0.1672, 0.5], ["S", "4i", 0.2181, 0, 0.6889], ["S", "8j", 0.2391, 0.3254, 0.6953]], "relaxed_in": "r²SCAN+rVV10", "starting_structure": "a calculated one from the Alexandria database"}, "ground_state": {"method": "r²SCAN+rVV10", "program": "dft", "energy_above_hull_meV_per_atom": 23, "magnetic_order": "none"}, "notes_on_the_results": {"notes": ["Without the coupling, neither edge is a threefold level that lies clear of the other bands, so no split-off energy is given.", "The remaining notes are on the crystal's structure and ground state.", "Its Ce comes out tetravalent, with no moment, which is doubtful in a compound without N, O, F or Cl: in our tests Ce was trivalent in all 30 such compounds that had a gap and a measured structure, though most of their formulas ask for that. So the real crystal, if it exists, may have moments on Ce, and then a narrower gap or none, whatever the method's usual error."]}, "run_times": {"this_property": ["r²SCAN single point, 2 runs (12 atoms): 8 s (30 k-points) and 20 s (120 k-points) on 4 vCPUs (Intel Xeon).", "r²SCAN single point with band energies, 2 runs (12 atoms, 30 k-points): 4 s (bands at 59 k-points) and 9 s (bands at 78 k-points) on 16 vCPUs.", "r²SCAN single point with band energies (12 atoms, 30 k-points, bands at 17 k-points): 12 s on 4 vCPUs (Intel Xeon).", "r²SCAN+SOC single point with band energies (12 atoms, 30 k-points, with a search for the band edges over many further k-points): 17 s on 16 vCPUs (Intel Xeon).", "Together these used 11 vCPU-minutes."]}}